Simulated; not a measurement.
{"formula": "Ni3AuGa2", "space_group": "P4/mmm", "property": "relaxed structure and formation energy", "method": {"name": "r²SCAN", "program": "dft", "known_error": "On alloys and other crystals with few anions or none in our tests, it missed measured formation enthalpies by 0.05 eV per atom and volumes by 1.5% on average. Its competing phases and elements may have used any of our builds. Put on one zero, their energies agreed within 0.13 meV per atom in nine of ten, but about one magnetic run in fifty ended in another state."}, "notes": ["A learned potential took the relaxation's first steps, and DFT finished it. No distortion of lower symmetry was looked for, except any that an order of spins or orbitals brings, so the crystal may be unstable against one.", "The values with spin–orbit coupling rest on a further run, with no atom moved. All the others leave it out.", "The hull is built from a list of measured and predicted phases of these elements, in the same method. Most of those were relaxed by a learned potential and then loosely by DFT, which in a few left the potential's cell as it was.", "In our tests the cohesive energies of 22 transition metals missed by 0.4 eV per atom on average, and a compound carries its elements' errors in proportion.", "The states at the Fermi level are averaged over about 0.1 eV.", "A label such as Ni1 counts that element's sites, in the structure's order.", "The formation energy is relative to ferromagnetic fcc Ni, fcc Au and α-Ga.", "Our list of phases has no other structure of this formula, so none was compared."], "structure": {"cell": {"a": 2.891, "c": 9.025}, "sites": [["Ni", "1a", 0, 0, 0], ["Ni", "2g", 0, 0, 0.305], ["Au", "1d", 0.5, 0.5, 0.5], ["Ga", "2h", 0.5, 0.5, 0.1604]], "relaxed_in": "r²SCAN", "before_relaxation": {"source": "a calculated one from the Alexandria database", "space_group": "P4/mmm", "cell": {"a": 2.94, "c": 9.076}, "sites": [["Ni", "1a", 0, 0, 0], ["Ni", "2g", 0, 0, 0.3052], ["Au", "1d", 0.5, 0.5, 0.5], ["Ga", "2h", 0.5, 0.5, 0.161]]}}, "values": {"formation_energy_eV_per_atom": -0.249, "energy_above_hull_meV_per_atom": 60, "cohesive_energy_eV_per_atom": 4.09, "band_gap_eV": 0.0, "states_at_fermi_level_per_eV_per_atom": 0.46, "unenhanced_sommerfeld_coefficient_mJ_per_K2_per_mol_of_atoms": 1.08, "density_g_per_cm3": 11.28, "volume_Å3_per_atom": 12.57, "magnetic_order": "none", "formation_energy_with_spin_orbit_eV_per_atom": -0.254, "band_gap_with_spin_orbit_eV": 0.0, "states_at_fermi_level_with_spin_orbit_per_eV_per_atom": 0.46, "dimensions_of_bonding": 3, "is_polar": false, "nearest_neighbours_Å": {"Ni–Ga": 2.43, "Ni–Au": 2.7}, "neighbours": {"Ni1": "8 Ga at 2.50 Å and 6 Ni (2 at 2.75 and 4 at 2.89 Å)", "Ni2": "4 Ga at 2.43 Å, 4 Au at 2.70 Å and 5 Ni (1 at 2.75 and 4 at 2.89 Å)", "Au": "8 Ni at 2.70 Å and 4 Au at 2.89 Å", "Ga": "8 Ni (4 at 2.43 and 4 at 2.50 Å) and 5 Ga (4 at 2.89 and 1 at 2.90 Å)"}, "shortest_distances_of_other_pairs_Å": {"Au–Ga": 3.07}, "lowest_mixture_of_other_formulas": [{"formula": "Ni13Ga9", "space_group": "C2/m", "share_of_atoms": 0.611, "formation_energy_eV_per_atom": -0.376, "structure_is_from": "the Materials Project"}, {"formula": "Ni5Ga3", "space_group": "Cmmm", "share_of_atoms": 0.222, "formation_energy_eV_per_atom": -0.359, "structure_is_from": "the Materials Project"}, {"formula": "Au", "share_of_atoms": 0.167}], "energy_above_that_mixture_meV_per_atom": 60}, "notes_on_the_results": {"notes": ["No lower state came from starting with parallel or opposed spins."]}, "run_times": {"relaxation_and_ground_state": ["The learned potential PET-OMat, first guess at the structure, which DFT may not use (6 atoms): 11 s on 4 vCPUs (AMD EPYC).", "r²SCAN single point, 13 runs: from 9 s (6 atoms, 432 k-points, light settings) to 30 s (12 atoms, 200 k-points, spin-polarised, light settings) on 4 vCPUs (AMD EPYC), summing to 3.1 min.", "r²SCAN relaxation (6 atoms, 486 k-points, 6 steps): 15 s on 4 vCPUs (AMD EPYC).", "r²SCAN relaxation (6 atoms, 1,152 k-points, 5 steps): 6 s on 16 vCPUs (AMD EPYC).", "r²SCAN single point with band energies (6 atoms, 588 k-points, bands at 256 k-points): 16 s on 4 vCPUs (AMD EPYC).", "r²SCAN single point with density of states (6 atoms, 288 k-points, 2,304-point k-mesh for the density of states): 14 s on 4 vCPUs (AMD EPYC).", "r²SCAN+SOC single point with density of states (6 atoms, 288 k-points, 2,304-point k-mesh for the density of states): 16 s on 16 vCPUs (AMD EPYC).", "Together these used 22 vCPU-minutes."]}}